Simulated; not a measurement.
{"formula": "Ra3Tc2O8", "space_group": "R-3m", "property": "electric field gradients and quadrupole couplings", "method": {"name": "r²SCAN", "program": "dft", "known_error": "In our tests on 74 crystals, none a known magnet or with a U, 83 quadrupole couplings lay typically 10% from the measured ones, but small ones can be far off, and in four salts with nearly degenerate d orbitals Fe's Mössbauer splittings were mostly 1.6 to 3 times too large."}, "notes": ["The gradients are for atoms at rest. Vzz is the tensor's principal value of largest size. A coupling is the size of eQVzz/h, for the isotope's tabulated quadrupole moment Q (Stone, IAEA, INDC(NDS)-0833, 2021). A site's number counts its element's sites in the structure's order.", "We haven't compared a gradient at Ra1 and Ra2 with measurement, so the known error doesn't cover it.", "The gradients are those of the magnetic state, whose order, uneven filling of the orbitals or slight distortion can give a site a gradient or an asymmetry that the structure's symmetry forbids. Where it makes a site's atoms differ, the largest is given. An NQR line leaves out the hyperfine field of that order, which would split it.", "The values leave out spin–orbit coupling.", "The remaining notes are on the crystal's structure and ground state.", "Nearly all the compounds of Ra from which the hull is built are copies of like elements' compounds, so a missing competing phase is likelier than usual.", "r²SCAN can choose the wrong magnetic order, or give one to a crystal that really has none."], "caution": "The crystal's structure or ground state is in some doubt; see the notes after the results.", "values": {"sites": {"Ra1": {"Vzz_1e21_V_per_m2": -47.9, "asymmetry": 0.0}, "Ra2": {"Vzz_1e21_V_per_m2": -23.8, "asymmetry": 0.01}, "Tc": {"Vzz_1e21_V_per_m2": 0.87, "asymmetry": 0.11, "isotope": "99Tc", "quadrupole_coupling_size_MHz": 2.7, "highest_NQR_line_MHz": 0.45}, "O1": {"Vzz_1e21_V_per_m2": 5.12, "asymmetry": 0.0, "Vzz_axis": "along c (towards a neighbouring Tc)", "isotope": "17O", "quadrupole_coupling_size_MHz": 3.17, "highest_NQR_line_MHz": 0.951}, "O2": {"Vzz_1e21_V_per_m2": 6.22, "asymmetry": 0.19, "Vzz_axis": "towards a neighbouring Tc", "isotope": "17O", "quadrupole_coupling_size_MHz": 3.85, "highest_NQR_line_MHz": 1.15}}}, "structure": {"cell": {"a": 6.034, "c": 22.141}, "sites": [["Ra", "3a", 0, 0, 0], ["Ra", "6c", 0, 0, 0.2034], ["Tc", "6c", 0, 0, 0.4058], ["O", "6c", 0, 0, 0.324], ["O", "18h", 0.169, 0.831, 0.1015]], "relaxed_in": "r²SCAN", "starting_structure": "a guess, made by putting other elements into another crystal's structure, with its cell estimated from like compounds, by learned potentials and a fit to DFT's volumes"}, "ground_state": {"method": "r²SCAN", "program": "dft", "energy_above_hull_meV_per_atom": 23, "magnetic_order": "antiferromagnetic"}, "notes_on_the_results": {"notes": ["By Löwdin's projections, O1's p orbital along the axis of Vzz holds 1.49 electrons, and the two across it 1.70 each on average; O2's p orbital along the axis of Vzz holds 1.48 electrons, and the two across it 1.70 each on average. These counts move charge from anions to cations, so they compare only between sites with like neighbours, and to about 0.03 electron. In our tests such counts followed large changes of a gradient, but not always those of about 10%.", "The remaining notes are on the crystal's structure and ground state.", "Without a U, the gap in r²SCAN of a compound with moments on an open d shell can be several times too narrow."]}, "run_times": {"this_property": ["r²SCAN single point with electric field gradients (26 atoms, 100 k-points, spin-polarised): 38 s on 16 vCPUs (Intel Xeon).", "r²SCAN single point (26 atoms, 100 k-points, spin-polarised): 64 s on 16 vCPUs (Intel Xeon).", "Together these used 27 vCPU-minutes."]}}